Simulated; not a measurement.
{"film": "amorphous In–Zn oxide (In:Zn = 1:2)", "defect": "one H in an oxygen vacancy", "series": "Single H atoms in oxygen vacancies in amorphous In–Zn oxide (In:Zn = 1:2), from site to site", "method": "Plane-wave PAW DFT in our DFT code, at the one k-point (¼, ¼, ¼) and at the film's own fixed lattice. r²SCAN found the structures, with the middle of a smooth cutoff at 330 eV in the searches and then at 540 eV. HSE06, DD-PBE0 and HISS are single points at those structures, at 510 eV. DD-PBE0 has 1/ε∞ = 0.249 of exact exchange, by the film's calculated ε∞, and HISS is a double range-separated hybrid. An even number of electrons was relaxed without spin, and then tested for a lower magnetic state in r²SCAN, but in the hybrids only at saddles with a narrow gap. \"HSE06, relaxed\" is no single point, but has each structure converged again in HSE06. At each charge DFT relaxed starting structures about the site, and for a full shell that stayed there a learned potential proposed more. The lowest form at the site was taken, which needn't be the lowest in the cell. Where hops were searched, it then settled, step by step, into any lower minimum that it reaches with its electrons kept, either over less than 0.2 eV or, if that minimum is no hop away, by a way no higher than its lowest hop. Values are for the settled form unless they say otherwise. Only forms with the H on metal were searched, and a hydroxyl beside trapped electrons may lie lower. Further electrons count as the defect's if a metal within 4.2 Å of the H has a good share of them, so their trap may be a new bond beside it. Some starts at −1 moved metals or an O by 1 to 3 Å to make room for one, and how fast such a form arises is unknown. The learned potential followed up only the first round of those starts, and only where that gave a new or lower form. A formation energy has the Fermi level at the conduction edge, counts O from ½O₂ and H from ½H₂ at rest, and has Kumagai and Oba's correction for a charge's images. A level (q/q′) is the Fermi level at which those charges tie. Levels are counted from the same method's conduction edge in the perfect cell, with its atoms at rest, so a negative one is in the gap and a positive one in the band. That edge is at Γ, from a 2×2×2 mesh. Electrons that spread over more than a quarter of the atoms are the band's, and give no value. Atoms' shares and charges, lengths and harmonic wavenumbers are r²SCAN's. A free energy adds the ideal gas and three modes for each atom that comes or goes, and no other change in the film's vibrations or edges. To see whether the glass itself had relaxed, each full shell's form was undone, with any missing O put back in the best of up to 25 holes. A form one hop away wasn't, and may include such a gain. It's the end of one of the lowest few hops, and others may end lower. In, Ga and Zn count as bonded to O within 2.65, 2.35 and 2.5 Å, and to H within 2.45, 2.2 and 2.25. A bond to O is broken or made if it passes that by 0.15 Å on both sides. Coordinates are in Å from the O, the vacant site, the H or the middle of two H.", "film's_making": "The film is modelled by 7 cubic, periodic and stoichiometric cells of 156 atoms, with no surface and no hydrogen of their own. A learned potential cooled each from a melt, at 10 K/ps from 1,900 to 700 K, at no pressure. 1 more of this film's cells was dropped for beginning to crystallise. r²SCAN relaxed the cells to zero pressure, though a cube keeps a shear stress of about 1 GPa, and aged them: it put a vacancy (neutral, and +2) or a proton at each O, or a hydride beside each metal atom, relaxed, undid that and relaxed again, and kept any form that was over 0.04 eV lower with no O–O or metal–metal bond. A wider search can still find lower ones. A sputtered or ALD film isn't made so, and its structure may differ.", "known_errors": "At 34 sites r²SCAN's search was repeated with twice the effort and another seed. Of their 60 forms, 49 kept their energy within 0.05 eV. Seven came out lower, by up to 0.4 eV (about 30% of r²SCAN's gap), and four higher, by up to 0.75. Forms in five compositions were relaxed again in cells eight times as large, in r²SCAN at the lower cutoff and with no new search. Some bare vacancies then gave their electrons to the band, and fell by 0.4 to 1.5 eV (30% of r²SCAN's gap or more), so the small cell can hold forms that a film wouldn't. They were all three neutral ones whose filled level lay within 0.3 eV of the conduction edge, three of 13 from there to 0.7, and seven of nine at +1 within 0.6, but none of 13 deeper forms. With electrons kept at the defect, 39 levels moved by 0.05 eV (root mean square; 4% of that gap), and 81 formation energies by 0.06, but 20 others, in which more than five atoms move over 0.5 Å, by 0.18 (15%). At the same structures, 16 r²SCAN levels differed in VASP by 0.04 eV, and 40 formation energies by 0.07 (root mean squares; 3 and 5% of the gap). From each method's conduction edge, 29 levels lay on average 0.57 eV higher in r²SCAN than in the RPA with G₀W₀'s edge, and 0.40 higher in HSE06 (19 and 14% of G₀W₀'s gap). DD-PBE0's and HISS's differed from the RPA's by 2 and 5% of it (root mean squares), though their gaps are 17% wider. Those tests were made before starts that rearrange the film were added at −1. With about twice the starts, that form's energy then stayed within 0.05 eV at 11 of 16 sites, fell at two, by up to 0.7 eV (about half of r²SCAN's gap), and rose at three, by up to 0.5. In cells eight times as large, 20 forms with two electrons trapped beside one H were relaxed again too. Five of the nine whose filled level lay over r²SCAN's conduction edge or within 0.3 eV of it gave them to the band, but none of 11 deeper ones. With their electrons kept, their levels moved by 0.05 eV (root mean square; 3% of r²SCAN's gap). ", "lab_check": "We found no measured thermodynamic level or formation energy of this defect in an amorphous film, so those and their trends with composition are unchecked. In crystalline ZnO, r²SCAN makes H on an O site a shallow donor, as is observed. Five of hydrogen's harmonic wavenumbers in crystalline ZnO and In₂O₃ were 5.3% from measured ones in r²SCAN (root mean square, with the stretches' anharmonicity taken out), which just misses our bar of 5%. This defect's two were 8% low and 5% high. HSE06's gap of amorphous InGaZnO₄ is 21% under measured ones, and DD-PBE0's and HISS's are 8 to 9% over.", "cell": {"atoms": "In24 Zn48 O84", "side_Å": 12.48, "film's_density_g/cm³": 6.17}, "site": "cell 5, site 127 (Zn4), an O that was chosen at random, apart from its cell's others", "that_O_in_the_perfect_film": {"its_metals_(and_how_many_O_each_has)": "Zn at 1.92 Å (4 O), Zn at 1.95 Å (4 O), Zn at 1.97 Å (4 O), Zn at 1.99 Å (4 O)", "Bader_charge_e": -1.28, "electron's_potential_energy_over_the_mean_at_O_eV": -0.1, "atoms_within_3.5_Å_xyz": "O 0.00 0.00 0.00; Zn -0.77 -0.49 1.69; Zn 1.17 1.57 -0.01; Zn -1.24 0.76 -1.32; Zn 0.29 -1.62 -1.11; O -1.29 -1.10 -2.19; O -0.60 1.29 2.55; O 2.17 -1.33 -1.61; O 0.04 3.13 0.34; O -2.54 1.86 -0.48; O 2.36 1.56 1.61; O 0.13 -2.16 2.43; O 2.30 1.78 -1.59; Zn 3.11 -0.22 1.42; O -0.68 1.68 -2.99"}, "cell's_gap_eV": {"r²SCAN": 0.97, "HSE06": 2.05, "DD-PBE0": 2.73, "HISS": 2.95, "HSE06, relaxed": 2.1}, "calculated_static_permittivity_in_the_correction": 14.1, "charges": [{"charge": "+1", "starting_structures": "25", "hydrogen_is": "H on metal", "hydrogen": [{"nearest_O_Å": 2.711, "its_metals": "Zn at 1.81 Å (3 O), Zn at 1.83 Å (3 O), Zn at 1.86 Å (3 O)", "Bader_charge_e": -0.46}], "from_the_chosen_site_Å": 0.24, "film's_change": {"furthest_move": "O by 0.67 Å", "move_over_0.5_Å": "1 O", "bonds_broken": "1 In–O", "bonds_made": "1 Zn–O"}, "atoms_within_3.5_Å_xyz": "H 0.00 0.00 0.00; Zn 1.18 1.37 -0.08; Zn -1.12 0.59 -1.32; Zn -0.70 -0.68 1.58; Zn 0.30 -2.15 -1.57; O -0.56 1.07 2.43; O -1.31 -1.21 -2.08; O 0.06 2.90 0.26; O -2.47 1.62 -0.51; O 2.16 -1.45 -1.58; O 2.37 1.31 1.51; O 2.32 1.56 -1.64; O 0.16 -2.34 2.25; O -0.60 1.40 -3.05; In -1.77 2.60 1.48; Zn 3.18 -0.44 1.35", "H's_wavenumbers_cm⁻¹": [1043, 997, 764], "formation_energy_eV": {"r²SCAN": 2.85, "HSE06": 2.89, "DD-PBE0": 3.2, "HISS": 3.53, "HSE06, relaxed": 2.91}, "of_which_the_images'_correction_in_r²SCAN_eV": 0.1, "a_lower_form_one_hop_away": {"hop": "from H on metal to a hydroxyl", "barrier_in_r²SCAN_eV": 1.17, "formation_energy_eV": {"r²SCAN": 2.77, "HSE06": 2.78, "DD-PBE0": 3.09, "HISS": 3.59, "HSE06, relaxed": 2.8}}, "to_add_for_a_free_energy_eV": {"for its O, against 0.2 bar of O₂": {"100 °C": -0.4}, "for its H, against 0.05 bar of H₂": {"100 °C": 0.29, "250 °C": 0.41}, "note": "Those two gases can't be in equilibrium together. In H₂, water sets a far lower potential for O, which wasn't calculated."}}, {"charge": "0", "starting_structures": "5, of which 5 gave electrons to the conduction band", "no_form": "r²SCAN found none here, and the hybrids weren't tried."}, {"charge": "−1", "starting_structures": "119, of which 82 gave electrons to the conduction band, 2 went to another place or bonding and 4 trapped their charge elsewhere in the film", "hydrogen_is": "H on metal", "hydrogen": [{"nearest_O_Å": 2.44, "its_metals": "Zn at 1.82 Å (2 O), Zn at 1.92 Å (4 O), In at 1.94 Å (4 O)", "Bader_charge_e": -0.48}], "trapped_electrons": {"of_the_highest_filled_level": "Zn with 3 O has 9% (and gains 0.38 e), Zn with 3 O has 8% (and gains 0.27 e), Zn with 3 O has 8% (and gains 0.30 e), Zn with 2 O has 7% (and gains 0.41 e)", "closest_of_those_metals": "Zn–Zn at 2.59 Å, against 2.86 in the perfect film"}, "from_the_chosen_site_Å": 2.81, "film's_change": {"furthest_move": "O by 0.56 Å", "move_over_0.5_Å": "2 O", "bonds_made": "1 In–O"}, "atoms_within_3.5_Å_xyz": "H 0.00 0.00 0.00; Zn 1.46 1.05 -0.32; Zn -1.22 1.17 0.91; In -0.61 -1.18 -1.41; O 0.19 2.41 0.29; O 1.67 -1.20 -1.64; O -1.75 -2.04 0.12; O -2.57 1.05 -0.60; Zn 2.00 -0.17 2.18; O -0.51 0.27 -2.94; O 0.19 -1.02 2.86; O -2.36 -0.05 1.99; Zn 2.99 -1.14 -0.20; Zn -1.48 -2.04 2.08; Zn -1.97 1.49 -2.39; O 2.01 1.85 -2.09", "H's_wavenumbers_cm⁻¹": [1318, 966, 686], "trapped_electrons'_Kohn–Sham_level_eV": {"r²SCAN": -0.48, "HSE06": -1.21, "DD-PBE0": -1.86, "HISS": -1.82, "HSE06, relaxed": -1.14}, "formation_energy_eV": {"r²SCAN": 5.15, "HSE06": 4.86, "DD-PBE0": 4.57, "HISS": 4.99, "HSE06, relaxed": 4.81}, "of_which_the_images'_correction_in_r²SCAN_eV": 0.08, "to_add_for_a_free_energy_eV": {"for its O, against 0.2 bar of O₂": {"100 °C": -0.4}, "for its H, against 0.05 bar of H₂": {"100 °C": 0.3}, "note": "Those two gases can't be in equilibrium together. In H₂, water sets a far lower potential for O, which wasn't calculated."}}], "level_(+1/−1)_from_the_conduction_edge_eV": {"r²SCAN": 1.15, "HSE06": 0.98, "DD-PBE0": 0.68, "HISS": 0.73, "HSE06, relaxed": 0.95}, "that_level_with_the_lower_forms_one_hop_away_eV": {"r²SCAN": 1.19, "HSE06": 1.04, "DD-PBE0": 0.74, "HISS": 0.7, "HSE06, relaxed": 1.0}, "stable_charge_at_the_conduction_edge,_before_any_hop": {"r²SCAN": "+1", "HSE06": "+1", "DD-PBE0": "+1", "HISS": "+1", "HSE06, relaxed": "+1"}, "those_methods_agree_on_it": true, "formation_energy_of_this_site's_vacancy_with_no_H,_before_any_settling_elsewhere,_by_charge_eV": {"+2": {"r²SCAN": 3.1, "HSE06": 3.32, "DD-PBE0": 3.94, "HISS": 4.32, "HSE06, relaxed": 3.38}, "0": {"r²SCAN": 3.78, "HSE06": 3.63, "DD-PBE0": 3.64, "HISS": 4.14, "HSE06, relaxed": 3.62}}, "energy_of_filling_it_from_H₂,_for_each_H,_with_electrons_at_the_conduction_edge_eV": {"from charge 0 to +1": {"r²SCAN": -0.93, "HSE06": -0.74, "DD-PBE0": -0.45, "HISS": -0.61, "HSE06, relaxed": -0.71}, "from charge +2 to +1": {"r²SCAN": -0.26, "HSE06": -0.43, "DD-PBE0": -0.74, "HISS": -0.79, "HSE06, relaxed": -0.47}}, "repeats": [{"method": "Exact exchange with RPA correlation in our DFT code, on r²SCAN's orbitals, with a screening cutoff of 200 eV and at the same k-point and structures. The program warns of so coarse a mesh, but in one InGaZnO₄ cell a 2×2×2 one moved a level and two barriers by under 0.01 eV (about 1% of a barrier). The gap and the edge are G₀W₀'s, on r²SCAN, with a 2×2×2 mesh and a screening cutoff of 100 eV, and the images' correction is r²SCAN's.", "cell's_gap_eV": 2.33, "level_(+1/−1)_from_the_conduction_edge_eV": 0.74}], "notes": ["At charge −1, a start whose charge was trapped further off, and so doesn't count as this defect's, lay 0.4 eV lower in the search."], "note_on_the_runs": "A run of rough relaxations has up to four, with the time of all and the steps of the longest.", "run_times": ["rough r²SCAN relaxations of a search, in our DFT code, 12 runs (156 atoms): 45 to 234 s each on 8 vCPUs (AMD EPYC).", "relaxations with a learned potential, and not DFT, 2 runs (156 atoms): 5 to 6 s each on one shared H100.", "rough r²SCAN relaxations of a search, in our DFT code, 38 runs (156 atoms): 78 to 1,245 s each on 4 vCPUs (AMD EPYC, AMD EPYC 9755, Intel Xeon).", "r²SCAN relaxation and single point, in our DFT code, 3 runs (156 atoms): 256 to 269 s each on 8 vCPUs (AMD EPYC 9755, Intel Xeon).", "single points in HSE06, DD-PBE0, HISS, with the search for lower states, in our DFT code, 2 runs (156 atoms): 37 to 62 s each on one H100.", "HSE06 relaxation and single point, in our DFT code, 2 runs (156 atoms): 25 to 27 s each on one H100.", "single points in HSE06, DD-PBE0, HISS, with the search for lower states, in our DFT code (156 atoms): 580 s on 16 vCPUs (AMD EPYC).", "HSE06 relaxation and single point, in our DFT code (156 atoms): 396 s on 16 vCPUs (AMD EPYC).", "r²SCAN force constants by finite differences, in our DFT code, 3 runs (156 atoms): 193 to 437 s each on 8 vCPUs (AMD EPYC, AMD EPYC 9755, Intel Xeon).", "the molecule O₂ in each method, in our DFT code (2 atoms): 65 s on one H200.", "the molecule H₂ in each method, in our DFT code (2 atoms): 80 s on one H200.", "single point with r²SCAN, then GW, in our DFT code (156 atoms): 37 s on one H100.", "single point with r²SCAN, then the RPA, in our DFT code, 2 runs (156 atoms): 77 to 79 s each on one H100.", "r²SCAN relaxation and single point, in our DFT code (156 atoms): 11 s on one H200.", "single points in HSE06, DD-PBE0, HISS, with the search for lower states, in our DFT code (156 atoms): 35 s on one H200.", "HSE06 relaxation and single point, in our DFT code (156 atoms): 19 s on one H200.", "single points in r²SCAN, HSE06, DD-PBE0, HISS, with the search for lower states, in our DFT code (156 atoms): 94 s on one H200.", "single points in HSE06, with the search for lower states, in our DFT code (156 atoms): 32 s on one H200."]}